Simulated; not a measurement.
{"material": "amorphous B₀.₈Hf₀.₂O₁.₆ on monolayer MoTe₂", "family": "amorphous insulators on monolayer channels", "design": {"channel": "MoTe2", "host": "B", "guest": "Hf", "share": 0.2, "nitrogen": 0}, "what": "band alignment of amorphous B₀.₈Hf₀.₂O₁.₆ and monolayer MoTe₂, as the mean of 16 stacks", "method": "A stack is periodic, with one perfect trigonal prismatic sheet of 12 formula units between the two faces of a film of the insulator. The film was melted and quenched alone by the learned potential PET-MAD, with every mass set to 25 u, and four hydrogens on each face, which extra anions balance (two H₂O in an oxide). Restraints kept it within 21 Å, the anions apart, and each hydrogen on an anion near its face. That potential, with D3's dispersion, laid the sheet on the film and set the stack's height. Then r²SCAN+rVV10 relaxed its atoms for up to about eight steps at Γ, and r²SCAN at one other k-point lined up the sheet and the film's middle by the potentials at their atoms. The insulator's edges are medians over 6 cells of the glass alone, which PET-MAD quenched and r²SCAN relaxed. They are from PBE0 with 1/ε∞ of exact exchange, in one snapshot of PET-MAD's zero-point and 300 K vibrations. The sheet is cut from the 2H crystal, as r²SCAN+rVV10 relaxes that. Its edges are the free sheet's in HSE06, each moved as spin–orbit coupling moves r²SCAN's. The code is our DFT code, but for the crystal, the spin–orbit shifts and the glass's ε∞, which are VASP's. The optical permittivity is from r²SCAN in VASP.", "check_against_measurements": {"summary": "This method failed its check, against 20 barriers for holes by photoemission on MoS₂ and WS₂ of one or more layers. A change of insulator was 1.31 eV off (root mean square), where 0.5 was allowed and predicting no change gives 1.28. The values were 1.0 eV off, and the worst, one each of TiO₂ and ZnO, 2.5 eV. Three changes of channel on silica were 0.95 eV off, against 0.57. Six conduction edges by internal photoemission were from 0.4 eV too low to 1.4 eV too high. These figures are from before hydrogen was tethered to the anions in the melt. The channel's gap, which the barrier for electrons subtracts, is unchecked, as are the density, the permittivity and the bonds.", "properties": {}}, "caveats": ["The barriers rest on the dipoles of the film's faces, which the potential and the assumed amount of hydrogen set, and the standard errors leave that out. The potential feels no long-range field, and nothing keeps a film unpolarised. So a stack's barriers are for the film's middle, between faces whose own can differ by 2 eV. An insulator that is grown on a sheet may meet it quite differently, and its screening of the sheet's gap isn't included.", "A stack has a gap if r²SCAN gives it over 0.3 eV at its one k-point. The others are averaged in, and the mean is unsound if they are the majority.", "By our own rule, a cell is partly crystallised if its cations' strongest Bragg peak is over half a perfect crystal's. Glassy ones have 0.15 to 0.4 of it, and some lie between.", "The hybrid's gaps of these glasses can miss those of real films by about 2 eV either way. Silica's is 9.9 eV against a measured 8.9 (Afanas'ev and Stesmans, 2000).", "The quick quench leaves defects in some films, such as molecules of water, or silicon with under four anions."], "percent_of_stacks_with_a_gap": 100.0, "channel_gap_ev": 1.373, "values": {"electron_barrier_ev": 2.678, "hole_barrier_ev": 4.985, "insulator_gap_ev": 9.036, "density_g_cm3": 3.179, "optical_permittivity": 2.366}, "standard_errors_of_sampling": {"electron_barrier_ev": 0.1, "hole_barrier_ev": 0.102, "insulator_gap_ev": 0.095, "density_g_cm3": 0.043, "optical_permittivity": 0.021}, "standard_deviation_between_stacks_ev": 0.311, "with_the_glass_edges_from": {"r2scan": {"electron_barrier_ev": 1.633, "hole_barrier_ev": 2.755}, "hse06": {"electron_barrier_ev": 1.873, "hole_barrier_ev": 3.594}, "dielectric_dependent_pbe0_at_rest": {"electron_barrier_ev": 2.85, "hole_barrier_ev": 5.189}}, "partly_crystallised_but_counted_with_the_rest": {"stacks": "0 of 16", "cells_of_the_glass": "0 of 6"}, "estimate_for_four_sheets": {"how": "No such stack was calculated. Four free sheets' edges are placed by the potentials at their outermost sheet's atoms, in the monolayer's line-up. They are from a 6×6 k-mesh, which can widen the gap by about 0.1 eV.", "electron_barrier_ev": 2.698, "hole_barrier_ev": 4.978, "channel_gap_ev": 1.36}, "definitions": "The barrier for holes is the channel's valence edge less the insulator's, and that for electrons is the insulator's conduction edge less the channel's. By our own rule, the glass's valence edge passes over one filled level for every 20 anions, which in oxides usually puts it 0.2 to 0.7 eV under the highest, and with nitrogen can put it further. Its conduction edge passes over up to as many empty levels that are spread over fewer than ten atoms.", "run_times": ["r²SCAN and HSE06 on the channel in our DFT code, 2 runs (3 to 12 atoms): 17 to 235 s each on 16 vCPUs (AMD EPYC, Intel Xeon).", "melt, quench and vibrations of the glass with PET-MAD, 6 runs (117 atoms): 2,475 to 3,810 s each on 4 vCPUs (AMD EPYC).", "r²SCAN relaxation of the glass in our DFT code, 6 runs (117 atoms): 193 to 796 s each on 16 vCPUs (AMD EPYC).", "levels of the glass in our DFT code, once with HSE06 and twice with dielectric-dependent PBE0, 6 runs (117 atoms): 282 to 565 s each on 16 vCPUs (AMD EPYC, Intel Xeon).", "melt and quench of the film with PET-MAD, 16 runs (181 atoms): 1,785 to 5,230 s each on 4 vCPUs (AMD EPYC, Intel Xeon).", "relaxation of the sheet on the film with PET-MAD and D3, 16 runs (217 atoms): 656 to 1,534 s each on 4 vCPUs (AMD EPYC).", "r²SCAN+rVV10 relaxation of the stack in our DFT code, 16 runs (217 atoms): 129 to 228 s each on 16 vCPUs (AMD EPYC, Intel Xeon)."]}